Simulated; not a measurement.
{"formula": "Bi4Ge3O12", "space_group": "I-43d", "property": "formation and cohesive energy", "units": {"formation energy": "eV per atom", "cohesive energy": "eV per atom"}, "notes": ["The measured volume is a single paper's, mostly at room temperature, and other papers' can differ from it by 1 or 2%.", "These energies are for 0 K, without zero-point motion, and without spin–orbit coupling unless their method names it.", "The starting structure is a measured one from the Crystallography Open Database, with 38 atoms in the primitive cell.", "A method without structure_from relaxed the crystal itself. Its time sums all of its runs on this crystal, with any search of magnetic orders. A method with structure_from starts from that ground state, whose runs its time leaves out, and so does one with relaxed_again_from, which then relaxes the crystal by its own method. Runs on elements and free atoms, which many crystals share, are mostly left out too. Machines differ, so like runs' times can differ severalfold. K-points are counted before symmetry."], "calculated": {"the local density approximation": [{"method": "LDA", "program": "our DFT code", "notes": ["Its PAW files were made for PBE, and in tests two programs' LDA formation energies typically differed by 0.01 eV per atom, and by 0.02 in oxides."], "values": {"formation energy": -1.746}, "volume_above_measured_percent": -4.6, "vCPU_hours": 0.48, "longest_run": "Our DFT code, LDA relaxation (38 atoms, 3×3×3 k-mesh, 7 steps): 2.5 min on 4 vCPUs (Intel Xeon)"}], "GGAs": [{"method": "BLYP", "program": "our DFT code", "values": {"formation energy": -1.476}, "volume_above_measured_percent": 10.5, "vCPU_hours": 0.67, "longest_run": "Our DFT code, BLYP relaxation (38 atoms, 3×3×3 k-mesh, 9 steps): 4.0 min on 4 vCPUs (Intel Xeon)"}, {"method": "PBE", "program": "VASP 6.6.1", "values": {"formation energy": -1.46}, "volume_above_measured_percent": 5.1}, {"method": "PBE", "program": "our DFT code", "values": {"formation energy": -1.463}, "volume_above_measured_percent": 5.3, "vCPU_hours": 0.33, "longest_run": "Our DFT code, PBE relaxation (38 atoms, 3×3×3 k-mesh, 6 steps): 78 s on 4 vCPUs (AMD EPYC)"}, {"method": "PBEsol", "program": "our DFT code", "values": {"formation energy": -1.528}, "volume_above_measured_percent": -0.7, "vCPU_hours": 0.48, "longest_run": "Our DFT code, PBEsol relaxation (38 atoms, 3×3×3 k-mesh, 7 steps): 2.6 min on 4 vCPUs (Intel Xeon)"}, {"method": "PBEsol", "program": "VASP 6.6.1", "values": {"formation energy": -1.533}, "volume_above_measured_percent": -0.7}, {"method": "revPBE", "program": "our DFT code", "values": {"formation energy": -1.337}, "volume_above_measured_percent": 9.7, "vCPU_hours": 0.71, "longest_run": "Our DFT code, revPBE relaxation (38 atoms, 3×3×3 k-mesh, 9 steps): 3.8 min on 4 vCPUs (Intel Xeon)"}, {"method": "RPBE", "program": "our DFT code", "values": {"formation energy": -1.336}, "volume_above_measured_percent": 11.3, "vCPU_hours": 0.74, "longest_run": "Our DFT code, RPBE relaxation (38 atoms, 3×3×3 k-mesh, 9 steps): 3.9 min on 4 vCPUs (Intel Xeon)"}], "GGAs with dispersion forces": [{"method": "BEEF-vdW", "program": "VASP 6.6.1", "values": {"formation energy": -1.487}, "volume_above_measured_percent": 7.0}, {"method": "optB86b-vdW", "program": "VASP 6.6.1", "values": {"formation energy": -1.592}, "volume_above_measured_percent": 0.2}, {"method": "optB88-vdW", "program": "VASP 6.6.1", "values": {"formation energy": -1.629}, "volume_above_measured_percent": 1.6}, {"method": "PBE+D3", "program": "our DFT code", "values": {"formation energy": -1.516}, "volume_above_measured_percent": 1.0, "vCPU_hours": 0.29, "longest_run": "Our DFT code, PBE+D3 relaxation (38 atoms, 3×3×3 k-mesh, 7 steps): 73 s on 4 vCPUs (AMD EPYC)"}, {"method": "rev-vdW-DF2", "program": "VASP 6.6.1", "values": {"formation energy": -1.576}, "volume_above_measured_percent": 0.9}, {"method": "revPBE+D3", "program": "our DFT code", "values": {"formation energy": -1.442}, "volume_above_measured_percent": 0.6, "vCPU_hours": 0.5, "longest_run": "Our DFT code, revPBE+D3 relaxation (38 atoms, 3×3×3 k-mesh, 7 steps): 2.7 min on 4 vCPUs (Intel Xeon)"}, {"method": "rVV10", "program": "VASP 6.6.1", "values": {"formation energy": -1.585}, "volume_above_measured_percent": 3.1}, {"method": "vdW-DF-cx", "program": "VASP 6.6.1", "values": {"formation energy": -1.549}, "volume_above_measured_percent": -1.0}, {"method": "vdW-DF2", "program": "VASP 6.6.1", "values": {"formation energy": -1.6}, "volume_above_measured_percent": 9.9}, {"method": "vdW-DF3-opt2", "program": "VASP 6.6.1", "values": {"formation energy": -1.606}, "volume_above_measured_percent": 0.3}], "meta-GGAs": [{"method": "LAK", "program": "VASP 6.6.1", "values": {"formation energy": -1.635}, "volume_above_measured_percent": 4.4}, {"method": "MS2", "program": "VASP 6.6.1", "values": {"formation energy": -1.52}, "volume_above_measured_percent": -0.4}, {"method": "revTPSS", "program": "VASP 6.6.1", "notes": ["In our tests this functional took one or more elements, which it isn't run on, to energies that seem too low by over 0.1 eV per atom. A compound could do the same."], "values": {"formation energy": -1.489}, "volume_above_measured_percent": 1.0}, {"method": "r²SCAN", "program": "our DFT code", "values": {"formation energy": -1.602, "cohesive energy": 4.49}, "volume_above_measured_percent": 0.5, "vCPU_hours": 0.69, "longest_run": "Our DFT code, r²SCAN single point (38 atoms, 3×3×3 k-mesh, spin-polarised): 1.7 min on 4 vCPUs (Intel Xeon)"}, {"method": "r²SCAN", "program": "VASP 6.6.1", "values": {"formation energy": -1.59, "cohesive energy": 4.45}, "volume_above_measured_percent": 0.8}, {"method": "r²SCAN", "program": "ABINIT 10.8.3", "notes": ["With this program's PAW files, the formation energies of some oxides, nitrides and fluorides lay 0.04 to 0.07 eV per atom from another program's in tests."], "values": {"formation energy": -1.574}, "volume_above_measured_percent": 0.8}, {"method": "r²SCAN+D3", "program": "our DFT code", "values": {"formation energy": -1.631}, "volume_above_measured_percent": -1.2, "vCPU_hours": 0.52, "longest_run": "Our DFT code, r²SCAN+D3 single point (38 atoms, 3×3×3 k-mesh, spin-polarised): 2.0 min on 4 vCPUs (Intel Xeon)"}, {"method": "r²SCAN+D4", "program": "our DFT code", "values": {"formation energy": -1.646}, "volume_above_measured_percent": -0.9, "vCPU_hours": 0.54, "longest_run": "Our DFT code, r²SCAN+D4 single point (38 atoms, 3×3×3 k-mesh, spin-polarised): 2.0 min on 4 vCPUs (Intel Xeon)"}, {"method": "r²SCAN+rVV10", "program": "our DFT code", "values": {"formation energy": -1.651, "cohesive energy": 4.63}, "volume_above_measured_percent": -1.6, "vCPU_hours": 0.98, "longest_run": "Our DFT code, r²SCAN+rVV10 relaxation (38 atoms, 3×3×3 k-mesh, 6 steps): 1.9 min on 16 vCPUs (AMD EPYC)"}, {"method": "SCAN", "program": "VASP 6.6.1", "values": {"formation energy": -1.499}, "volume_above_measured_percent": -0.4}, {"method": "r²SCAN+rVV10, corrected for spin–orbit coupling", "program": "our DFT code", "structure_from": "r²SCAN+rVV10", "spin_orbit_shift_from": {"formation energy": "r²SCAN+rVV10+SOC in our DFT code"}, "values": {"formation energy": -1.549}, "vCPU_hours": 2.1, "longest_run": "Our DFT code, r²SCAN+rVV10+SOC single point with band energies (38 atoms, 3×3×3 k-mesh, bands at 9 k-points): 5.5 min on 16 vCPUs (Intel Xeon)"}, {"method": "r²SCAN, corrected for spin–orbit coupling", "program": "our DFT code", "structure_from": "r²SCAN", "spin_orbit_shift_from": {"formation energy": "r²SCAN+SOC in our DFT code"}, "values": {"formation energy": -1.499}, "vCPU_hours": 2.0, "longest_run": "Our DFT code, r²SCAN+SOC single point with band energies (38 atoms, 3×3×3 k-mesh, bands at 10 k-points): 4.0 min on 16 vCPUs (Intel Xeon)"}], "hybrid functionals": [{"method": "B3LYP", "program": "our DFT code", "values": {"formation energy": -1.533}, "volume_above_measured_percent": 6.6, "vCPU_hours": 2.0, "longest_run": "Our DFT code, B3LYP relaxation (38 atoms, 2×2×2 k-mesh, 5 steps): 3.2 min on 16 vCPUs (AMD EPYC)"}, {"method": "HSE06", "program": "our DFT code", "values": {"formation energy": -1.474}, "volume_above_measured_percent": 2.4, "vCPU_hours": 2.8, "longest_run": "Our DFT code, HSE06 relaxation (38 atoms, 2×2×2 k-mesh, 7 steps): 3.9 min on 16 vCPUs (AMD EPYC)"}, {"method": "HSE06", "program": "VASP 6.6.1", "values": {"formation energy": -1.478}, "volume_above_measured_percent": 2.3}, {"method": "HSE06+D3", "program": "our DFT code", "values": {"formation energy": -1.514}, "volume_above_measured_percent": -2.3, "vCPU_hours": 2.6, "longest_run": "Our DFT code, HSE06+D3 relaxation (38 atoms, 2×2×2 k-mesh, 6 steps): 3.9 min on 16 vCPUs (AMD EPYC)"}, {"method": "HSEsol", "program": "our DFT code", "values": {"formation energy": -1.532}, "volume_above_measured_percent": -1.7, "vCPU_hours": 2.9, "longest_run": "Our DFT code, HSEsol relaxation (38 atoms, 2×2×2 k-mesh, 7 steps): 6.9 min on 16 vCPUs (Intel Xeon)"}, {"method": "PBE0", "program": "our DFT code", "values": {"formation energy": -1.487}, "volume_above_measured_percent": 2.2, "vCPU_hours": 2.8, "longest_run": "Our DFT code, PBE0 relaxation (38 atoms, 2×2×2 k-mesh, 5 steps): 5.3 min on 16 vCPUs (Intel Xeon)"}, {"method": "r²SCAN0", "program": "our DFT code", "values": {"formation energy": -1.573}, "volume_above_measured_percent": -0.5, "vCPU_hours": 3.2, "longest_run": "Our DFT code, r²SCAN0 relaxation (38 atoms, 2×2×2 k-mesh, 7 steps): 8.1 min on 16 vCPUs (Intel Xeon)"}, {"method": "r²SCANh", "program": "our DFT code", "values": {"formation energy": -1.59}, "volume_above_measured_percent": 0.1, "vCPU_hours": 2.9, "longest_run": "Our DFT code, r²SCANh relaxation (38 atoms, 2×2×2 k-mesh, 6 steps): 7.5 min on 16 vCPUs (Intel Xeon)"}, {"method": "HSE06, corrected for spin–orbit coupling", "program": "our DFT code", "structure_from": "HSE06", "spin_orbit_shift_from": {"formation energy": "r²SCAN+SOC in our DFT code"}, "values": {"formation energy": -1.372}, "vCPU_hours": 4.5, "longest_run": "Our DFT code, HSE06+SOC single point with band energies (38 atoms, 2×2×2 k-mesh, bands at 3 k-points): 26 min on 8 vCPUs (Intel Xeon)"}]}, "without_a_value": [{"methods": ["AM05 in VASP"], "why": "It ran, and gave no value of this that we count. Its report says: Elemental O couldn't be calculated in AM05, so there is no formation energy."}, {"methods": ["r²SCAN-L in VASP"], "why": "Our set-up doesn't run it."}, {"methods": ["OFR2 in VASP"], "why": "Our set-up doesn't run it."}]}